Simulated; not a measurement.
{"formula": "SrNbO3", "space_group": "Pnma", "property": "core-level binding energy in X-ray photoemission", "of": {"line": "Sr 3d5/2"}, "method": {"name": "HSE06 without the valence electrons' spin–orbit coupling, with a core electron lifted to the Fermi level on one atom in a supercell of 40 atoms, and the valence electrons relaxed (ΔSCF)", "program": "dft", "known_error": "In our tests without moments, this calculation in HSE06 put 15 measured lines of elements past Ti too low by 0.4 to 2.8 eV, so only differences between one element's crystals should be set against measurements."}, "notes": ["The energies are the calculation's own, with no measured line to set their scale. In the supercell, the DFT code's search for a lower state of the electrons was off. Satellites, vibrations and surfaces are left out."], "values": {"binding_energy_from_the_fermi_level_eV": 133.88, "counted_from": "the Fermi level"}, "structure": {"cell": {"a": 5.687, "b": 8.08, "c": 5.692}, "sites": [["Sr", "4c", 0.012, 0.25, 0.5003], ["Nb", "4a", 0, 0, 0], ["O", "4c", 0.4965, 0.25, 0.4683], ["O", "8d", 0.2241, 0.516, 0.2759]], "relaxed_in": "r²SCAN", "starting_structure": "a measured one from the Crystallography Open Database"}, "ground_state": {"method": "r²SCAN", "program": "dft", "energy_above_hull_meV_per_atom": 0, "magnetic_order": "none"}, "notes_on_the_results": {"notes": ["The energies include −0.09 eV, by which a finer search of the k-points moves their zero in the ground state's own functional."]}, "run_times": {"this_property": ["HSE06 single point (20 atoms, 96 k-points): 1.8 min on 16 vCPUs (AMD EPYC).", "HSE06 ΔSCF core-level binding energy from a ground state and a spin-polarised core-hole run (40 atoms, 48 k-points): 50 min on 32 vCPUs (AMD EPYC).", "r²SCAN single point (20 atoms, 96 k-points): 8 s on 4 vCPUs (AMD EPYC).", "r²SCAN ΔSCF core-level binding energy from a ground state and a spin-polarised core-hole run, with its SCF unconverged (40 atoms, 48 k-points): 4.4 min on 16 vCPUs (AMD EPYC).", "Together these used 28 vCPU-hours."]}}